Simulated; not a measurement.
{"formula": "Zr2AsTe2", "space_group": "R-3m", "property": "optical response and colour of a metal", "method": {"name": "r²SCAN+rVV10", "program": "dft", "known_error": "In our tests on 21 metals, its reflectance near 633 nm missed the measured one by 4 percentage points in the median, but by 19 to 28 in copper, TiN and AuAl₂, and in an earlier test by 38 in VN."}, "notes": ["The spectrum is that of independent particles, without local fields or spin–orbit coupling. The free electrons' damping isn't calculated, but taken as 0.1 eV. The transitions between bands are smeared by 0.1 eV, and their lifetimes, which would smooth peaks and dips, are left out.", "A reflectance is a flat surface's at normal incidence, and the colour is that of its mirror reflection in daylight. They and ε are means over polarisations. The film is free-standing and has that mean ε, and the sunlight is AM1.5G. The sphere is far smaller than the wavelength, and a value for a range is a mean over photon energy.", "Local fields would change ε most for light polarised perpendicular to its layers.", "The lowest plasmon is taken as the first energy at which ε₁ rises through zero with an ε₂ under 2, or under 5 if that zero is sharp. The strongest peak of energy loss can lie far higher. Over 8 eV ε₁ often grazes zero, so the plasmon can be many eV wide, and another zero could have counted. Its energy hasn't been tested against measurement."], "structure": {"cell": {"a": 3.901, "c": 29.793}, "sites": [["Zr", "6c", 0, 0, 0.3845], ["As", "3a", 0, 0, 0], ["Te", "6c", 0, 0, 0.2207]], "relaxed_in": "r²SCAN+rVV10", "starting_structure": "a calculated one from the Alexandria database"}, "values": {"unscreened_plasma_energy_of_free_electrons_eV": 3.57, "least_unscreened_plasma_energy_over_polarisations_eV": 1.84, "polarisation_of_plasmon_and_onset": "across c", "lowest_plasmon_eV": 17.67, "interband_onset_eV": null, "reflectance_percent": {"450 nm": 39, "550 nm": 37, "633 nm": 39, "650 nm": 39}, "permittivity_at_633_nm": {"ε1": 7.8, "ε2": 13}, "interband_ε2": {"0.5 eV": 16, "0.75 eV": 13, "1 eV": 8.1, "1.25 eV": 5.1, "1.5 eV": 7.3, "2 eV": 12, "3 eV": 15, "5 eV": 7.4}, "colour_CIELAB": {"L*": 68, "a*": 3, "b*": -2, "C*": 3}, "sunlight_absorbed_by_an_opaque_piece_percent": 57, "daylight_through_a_10_nm_film_percent": 37, "width_of_hyperbolic_range_eV": 0.09, "absorption_of_a_small_sphere_in_water_um2_per_um3": {"400 to 700 nm": 11, "700 to 1350 nm": 8.4}, "mean_interband_ε2_from_800_to_2500_nm": 9.2}, "ground_state": {"method": "r²SCAN+rVV10", "program": "dft", "energy_above_hull_meV_per_atom": 0, "magnetic_order": "none"}, "notes_on_the_results": {"notes": ["The free electrons' plasma energy is 3.57 eV (4.2 across c and 1.8 along c). The plasmon is given for light polarised across c, where the crystal conducts best. That polarisation's ε₁ first rises through zero at 1.31 eV, but with an ε₂ of 5.5 that is too damped to count as a plasmon. The lowest zero that is sharp, or has little loss, is the plasmon at 17.67 eV.", "Up to 8 eV, the mean ε₂ of the transitions between bands has local peaks of 13 at 1.9 eV, 16 at 3.0 eV and 8.0 at 5.8 eV. For light polarised across c, the ε₂ of the transitions between bands is already over 1 at 0.3 eV, the lowest energy that is looked at, so no onset is given. A clear window, in which it stays under 1 just above the plasmon, is looked for only where the plasmon lies under 5 eV.", "At 633 nm, by axis, ε is 6.9 + 9.0i across c and 9.7 + 21i along c. Depending on the polarisation, it reflects 34% across c and 49% along c, a contrast of 15 points.", "Between 0.5 and 5 eV, a small sphere of it in water absorbs with its most prominent peak at 1.24 eV, where its cross-section for each volume is 15 μm² per μm³ and ε is −2.3 + 5.9i for the polarisation that absorbs most. By 5 eV that cross-section has risen further, to 67. The sphere's plasmon needs ε₁ near −3.5 and a small ε₂.", "From 0.60 eV to 0.69 eV the crystal is hyperbolic: ε₁ is negative for one polarisation and positive for another, and in both larger in size than ε₂. The loss matters least at 0.61 eV, where ε is −31 + 27i across c and 6.3 + 5.2i along c. Its lower end is set by the positive ε₁, and just beyond it ε is 5.4 + 5.5i along c. Its upper end is set by the negative ε₁, and just beyond it ε is −23 + 23i across c."]}, "run_times": {"this_property": ["r²SCAN+rVV10 single point with independent-particle optics (5 atoms, 578 k-points, 47 empty bands): 32 min on 4 vCPUs (AMD EPYC)."]}}